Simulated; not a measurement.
{"formula": "HfTaCr4", "space_group": "F-43m", "property": "surface energy and work function", "of": {"face": "(1 0 0)", "terminations": ["Hf, with 2 Cr at 0.87 Å beneath it as cut", "2 Cr, with Ta at 0.87 Å beneath it as cut"]}, "method": {"name": "r²SCAN on a slab", "program": "dft", "known_error": "In our r²SCAN tests, work functions were 0.2 eV too low on average and up to 0.7 (37 faces of 16 crystals), and five elements' mean surface energies within 21% of measurement; compounds' are untested."}, "notes": ["The slab has no spin, so any moment that Cr would take up at the face is left out.", "The surface stress is rough: in our test on one face of a metal, it went from 0.8 to 1.9 N/m with the mesh and the thickness.", "The cut breaks 24.7 Hf–Cr (2.89 Å), 16.5 Cr–Cr (2.46 Å), 16.5 Ta–Cr (2.89 Å) and 8.2 Hf–Ta (3.02 Å) bonds per nm², for the two new faces together.", "The slab's two sides differ, so its energy and stress are their means, and any pair of numbers is in the order of the terminations.", "The slab is bare and stoichiometric. A learned potential (PET-OMat) chose its cut and starting positions, from which r²SCAN relaxed it, with its middle held. A reconstruction may have been missed, and no other thickness was tried.", "The values leave out spin–orbit coupling.", "The remaining notes are on the crystal's structure and ground state.", "r²SCAN puts the magnetic metals Cr, Fe and Co too low in energy beside many of their compounds, so one that has been made can seem unstable, most of all where that element is among its competing phases."], "structure": {"cell": {"a": 6.97}, "sites": [["Hf", "4a", 0, 0, 0], ["Ta", "4c", 0.25, 0.25, 0.25], ["Cr", "16e", 0.6248, 0.6248, 0.6248]], "relaxed_in": "r²SCAN", "starting_structure": "a calculated one, made by putting other elements into a structure from the Materials Project or the Crystallography Open Database and relaxing it with the learned potential PET-OMat", "slab": {"atoms": 24, "thickness_A": 13.9, "surface_cell": {"a": 4.93, "b": 4.93, "gamma": 90.0}}}, "values": {"mean_surface_energy_J_per_m2": 3.41, "work_function_eV": [3.43, 3.99], "mean_tensile_surface_stress_averaged_over_directions_N_per_m": 3.5, "outer_atoms_move_out_from_slab_middle_A": [{"Hf": -0.11}, {"Cr": -0.06}]}, "ground_state": {"method": "r²SCAN", "program": "dft", "energy_above_hull_meV_per_atom": 66, "magnetic_order": "none"}, "notes_on_the_results": {"notes": ["Relaxing forms new Cr–Cr bonds of 1.81 Å in place of severed ones.", "Another cut of this face gives 3.52 J/m², as the mean of its two sides."]}, "run_times": {"this_property": ["The learned potential PET-OMat, first guess at the structure, which DFT may not use (6 atoms): 9 s on 4 vCPUs (AMD EPYC).", "The learned potential PET-OMat, screening and relaxations of candidate slabs, 3 runs (at most 112 atoms): from 45 s (1 face) to 2.5 min (7 faces) on 16 vCPUs, summing to 4.3 min.", "r²SCAN relaxation in a fixed cell, 7 runs (cell with vacuum): from 21 s (24 atoms, 64 k-points, 6 steps) to 6.2 min (48 atoms, 32 k-points, 11 steps) on 16 vCPUs, summing to 18 min.", "r²SCAN single point, 10 runs: from 17 s (24 atoms, 121 k-points, cell with vacuum) to 4.6 min (48 atoms, 66 k-points, cell with vacuum) on 16 vCPUs, summing to 19 min.", "r²SCAN single point, 3 runs (6 atoms): from 68 s (2,057 k-points) to 87 s (2,376 k-points) on 4 vCPUs, summing to 3.8 min.", "Together these used 11 vCPU-hours.", "These runs were for 7 cuts of its faces together."]}}